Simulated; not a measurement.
{"formula": "NaOsCl6", "space_group": "R-3", "property": "magnetic ground state among collinear orders", "method": {"name": "r²SCAN+rVV10", "program": "dft", "known_error": "On insulators without a U in our tests, it told rightly whether a magnet has a net moment or is an antiferromagnet in 124 of 135, missed measured ordered moments by 0.4 μB on average, and gave an order to 9 of 22 that really have none. Its competing phases and elements may have used any of our builds. Put on one zero, their energies agreed within 0.13 meV per atom in nine of ten, but about one magnetic run in fifty ended in another state."}, "notes": ["The moments are spins alone, and a site's is that within a sphere whose radius is about 0.4 of its atom's shortest bond. That holds only a third to three quarters of a 4d or 5d ion's spin.", "The values with spin–orbit coupling rest on a further run, with no atom moved and the spins started along c. All the others leave it out.", "Without a U, the gap in r²SCAN+rVV10 of a compound with moments on an open d shell can be several times too narrow.", "With spin–orbit coupling a gap in r²SCAN+rVV10 is usually too narrow, so it needn't be nearer the real one than the gap without.", "The magnetic orders were compared without spin–orbit coupling, which is strong on Os, and can change which is lowest."], "caution": "Some of these results are doubtful; see the notes after them.", "structure": {"cell": {"a": 6.222, "c": 17.326}, "sites": [["Na", "3a", 0, 0, 0], ["Os", "3b", 0, 0, 0.5], ["Cl", "18f", 0.0315, 0.3182, 0.4237]], "relaxed_in": "r²SCAN+rVV10", "starting_structure": "a calculated one, made by putting other elements into a structure from the Materials Project or the Crystallography Open Database and relaxing it with the learned potential PET-OMat"}, "values": {"magnetic_order": "antiferromagnetic", "kind_of_order_is_decided_in_this_method": true, "net_moment_μB_per_formula_unit": 0.0, "site_moments_μB": {"Os": [1.59, -1.59], "Cl": [0.1, -0.1]}, "with_spin_orbit": {"sizes_of_spin_moments_μB": {"Os": 1.53}}, "without_it_on_the_same_k_points": {"sizes_of_spin_moments_μB": {"Os": 1.59}}, "list_of_orders": [{"order": "the ground state's order (spins opposed in 2/3 of the Os–Os pairs at 6.22 Å and 2/3 at 6.80 Å)", "energy_meV_per_magnetic_atom": -26}, {"order": "spins opposed in 2/3 of the Os–Os pairs at 6.22 Å and 1/3 at 6.80 Å", "energy_meV_per_magnetic_atom": -21}, {"order": "spins opposed in none of the Os–Os pairs at 6.22 Å and all at 6.80 Å", "energy_meV_per_magnetic_atom": -14.8}, {"order": "parallel spins", "energy_meV_per_magnetic_atom": 0}]}, "ground_state": {"method": "r²SCAN+rVV10", "program": "dft", "energy_above_hull_meV_per_atom": 15}, "notes_on_the_results": {"notes": ["By their coarse meshes of k-points, the list's energies can be several meV off.", "The crystal lies 15 meV per atom above another structure of this formula, one from OQMD in space group P4_2/m.", "Spins are opposed in 2/3 of the Os–Os pairs at 6.22 Å and in 2/3 at 6.80 Å. The spins form alternating (012) layers, 4.6 Å apart. With its spins parallel, the net moment is 3.00 μB per formula unit, which counts the spin outside the spheres too.", "This is the lowest state found from five collinear starts. The list's distances and energies, per Os, are from rougher runs with fewer k-points, on the structure relaxed from parallel spins. With the full k-points, and relaxed only where that promised a gain, this state lies 26 meV per Os below parallel spins. Relaxing this order promised next to no gain, so its structure is the one to which the parallel start relaxed. The list leaves out the state without moments, which lies at +791."]}}